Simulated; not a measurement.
{"formula": "FePtCu", "space_group": "P2_1/m", "property": "orbital make-up of the electronic states", "method": {"name": "r²SCAN, with Löwdin's projections of the states", "program": "our DFT code", "known_error": "In our tests on 61 crystals, our DFT code and VASP agreed within 0.05 eV on a centre and 1 point on a share nine times in ten, but another choice of orbitals often changes a share by 10 to 60% of itself, and typically moves a centre by 0.1 eV, or by 0.3 for an early metal's d and 0.7 for a metal's p."}, "notes": ["Our DFT code projects the states on free atoms' orbitals, made orthogonal by Löwdin's method, and our own script averages over energy, so counts and shares are approximate.", "A shell's centre is the mean energy of the middle 80% of its filled states, over all its element's atoms, and its marks are the means around their 10% and 90% points. Its count includes its share of the bonds, so a formally empty shell has one too.", "Energies are from the Fermi level, and states are counted down to −12 eV. A shell may have gaps between its marks, so its centre is a mean and needn't be a level. Weight in a distant band can pull a mark far out, and the centre too.", "Densities of states are of both spins, and are converged to about 5%, except beside narrow peaks and in dips. Those at the Fermi level are averaged over about 0.1 eV, so beside a steep edge they take in its tail.", "The rest of the states lies in shells that aren't named, such as most elements' outer s, or in no orbital, as between the atoms. Most metals' empty p shells aren't projected on, so their neighbours' counts and shares take in part of that weight.", "These states are calculated without spin–orbit coupling, which would split Pt 5d.", "The remaining notes are on the crystal's structure and ground state.", "r²SCAN puts the magnetic metals Cr, Fe and Co too low in energy beside many of their compounds, so one that has been made can seem unstable, most of all where that element is among its competing phases.", "r²SCAN can give a metal moments that are too large, or that the real one lacks, and can choose the wrong order."], "structure": {"cell": {"a": 4.546, "b": 4.373, "c": 4.56, "beta": 119.23}, "sites": [["Fe", "2e", 0.1897, 0.25, 0.0218], ["Pt", "2e", 0.5135, 0.25, 0.6889], ["Cu", "2e", 0.8527, 0.25, 0.3514]], "relaxed_in": "r²SCAN", "starting_structure": "a calculated one from the Alexandria database"}, "values": {"filled_shells": {"Fe 3d": {"electrons_per_atom": 6.6, "centre_eV": -3.28, "lower_mark_eV": -5.4, "upper_mark_eV": -0.8}, "Pt 5d": {"electrons_per_atom": 9.1, "centre_eV": -3.76, "lower_mark_eV": -5.9, "upper_mark_eV": -1.3}, "Cu 3d": {"electrons_per_atom": 9.7, "centre_eV": -2.86, "lower_mark_eV": -4.6, "upper_mark_eV": -1.6}}, "states_at_the_fermi_level_per_eV_per_atom": 0.49, "mean_states_per_eV_per_atom_in_ranges_from_the_fermi_level": {"−1.5 to 0 eV": 0.81, "−0.3 to 0 eV": 0.7, "0 to 0.3 eV": 0.33, "0 to 1.5 eV": 0.65}, "shares_at_the_fermi_level_percent": {"Fe 3d": 42, "Pt 5d": 22, "Cu 3d": 7, "the rest": 29}, "states_at_the_fermi_level_per_eV_per_atom_of_its_element": {"Fe 3d": 0.62, "Pt 5d": 0.32, "Cu 3d": 0.1}}, "ground_state": {"method": "r²SCAN", "program": "our DFT code", "energy_above_hull_meV_per_atom": 57, "magnetic_order": "ferromagnetic"}, "notes_on_the_results": {"notes": ["Within 1.5 eV of the Fermi level the density of states, per eV and atom and averaged over about 0.1 eV, is highest (1.92) at the lower end of that range. Within 1.5 eV of the Fermi level it is lowest (0.29) at +0.20 eV."]}, "run_times": {"this_property": ["Our DFT code, r²SCAN single point with density of states (6 atoms, 648 k-points, 4,335-point k-mesh for the density of states, spin-polarised): 43 s on 16 vCPUs (AMD EPYC)."]}}